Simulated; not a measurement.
{"formula": "NaVSi2O6", "space_group": "C2/c", "property": "the elastic constants, and the bulk, shear and Young's moduli", "method": {"name": "small strains, starting from the crystal as relaxed in rev-vdW-DF2", "program": "VASP 6.6.1", "run_in": "rev-vdW-DF2", "as_run": ["VASP strained the relaxed crystal, in rev-vdW-DF2."], "in_general": "The cell is strained slightly along each independent direction, its atoms are relaxed, and the elastic constants are read from the stresses, in the ground state's own method and magnetic order. The moduli are Hill's means for a dense polycrystal at 0 K. They say how a perfect crystal gives at first, and nothing of when it yields or breaks. Our DFT code, VASP or ABINIT gives the forces and stresses, and our own scripts fit the constants to them. Outside our DFT code they also relax the atoms, and they correct VASP's stress for its cutoff.", "caveats": ["The ground state's runs didn't search the filling of the open d or f shell, so a state of lower energy, perhaps with a gap, may have been missed."]}, "notes": ["VASP strained the relaxed crystal, in rev-vdW-DF2."], "caution": "Some of these results are doubtful; see the notes after them.", "values": {"bulk_modulus_in_GPa": null, "shear_modulus_in_GPa": null, "Young's_modulus_in_GPa": null}, "structure": {"cell": {"a": 9.749, "b": 8.739, "c": 5.273, "beta": 106.81}, "sites": [["Na", "4e", 0, 0.197, 0.25], ["V", "4e", 0, 0.5906, 0.25], ["Si", "8f", 0.2076, 0.0929, 0.7658], ["O", "8f", 0.1163, 0.4171, 0.1398], ["O", "8f", 0.1386, 0.2603, 0.6918], ["O", "8f", 0.1461, 0.0123, 0.9943]], "relaxed_in": "rev-vdW-DF2", "starting_structure": "a measured one from the Crystallography Open Database"}, "notes_on_the_results": {"notes": ["Stiffness: no reliable result. A strained cell lies 1.2 meV per atom lower than it would if its stress were linear in the strain, so the stresses give no reliable elastic constants. That can happen where a strain lets an open shell's orbitals or spins settle into another state, or where the crystal is near an instability.", "A linear fit to the stresses all the same gives, in GPa, C₁₁ = 214, C₁₂ = 86.2, C₁₃ = 55.6, C₂₂ = 186, C₂₃ = 59.5, C₃₃ = 228, C₄₄ = 36.7, C₅₅ = 48.3, C₆₆ = 71.4, C₁₅ = 17.2, C₂₅ = 12.9, C₃₅ = 14.8, C₄₆ = 22.4 (atoms relaxed under strains of about 2%, x along a and y in the plane of a and b). Hill's mean of those gives a bulk modulus of 112 GPa and a shear modulus of 54.3 GPa. These numbers may be far off, and don't count as results."]}, "run_times": {"this_calculation": ["The learned potential PET-OMat, finite-difference Hessian to precondition DFT's relaxation, 9 runs (20 atoms): 10 to 13 s each on 4 vCPUs (Intel Xeon), summing to 1.7 min.", "VASP, rev-vdW-DF2 relaxation in a fixed cell for the elastic constants, 9 runs (20 atoms, 891 k-points, spin-polarised): from 54 min (2 steps) to 5.6 h (6 steps) on 32 vCPUs, summing to 26 h.", "VASP, rev-vdW-DF2 single point for the elastic constants (20 atoms, 891 k-points, spin-polarised): 37 min on 32 vCPUs (AMD EPYC).", "Together these used 846 vCPU-hours."]}}